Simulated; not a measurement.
{"formula": "CsLiCaCl4", "space_group": "P2_1/m", "property": "effective masses", "method": {"name": "r²SCAN+rVV10 without spin–orbit coupling or phonons, as the bare bands' conductivity masses, averaged over each edge's carriers at 300 K", "program": "The DFT code and BoltzTraP2 26.3.1", "known_error": "In our tests against HSE06 with spin–orbit coupling, r²SCAN's mean masses were 8% off for the electrons of 12 semiconductors and 13% off for the holes of nine, which were mostly too light."}, "notes": ["A carrier's mass is the harmonic mean over directions.", "The distance to the next band is the least at one k-point, among the states within 0.1 eV of the edge.", "Values are capped at 50 mₑ. A heavier mass is only rough, and the interpolation's noise can make it far too light.", "The remaining notes are on the crystal's structure and ground state.", "The gap of a halide in r²SCAN+rVV10 is typically 25 to 35% too narrow, by our tests."], "structure": {"cell": {"a": 6.427, "b": 6.855, "c": 9.127, "beta": 108.74}, "sites": [["Cs", "2e", 0.2003, 0.25, 0.4423], ["Li", "2e", 0.1105, 0.25, 0.8241], ["Ca", "2e", 0.6704, 0.25, 0.9522], ["Cl", "2e", 0.1118, 0.25, 0.0707], ["Cl", "2e", 0.7559, 0.25, 0.6661], ["Cl", "4f", 0.3329, -0.0049, 0.8001]], "relaxed_in": "r²SCAN+rVV10", "starting_structure": "a calculated one from the Alexandria database"}, "values": {"electron_mass_mₑ": 0.54, "electron_masses_by_direction_mₑ": {"along b": 0.46, "along [101]": 0.49, "at 21° from a": 0.74}, "electron_density_of_states_mass_mₑ": 0.53, "effective_density_of_conduction_states_at_300_K_per_cm3": 9.6e+18, "conduction_bottom_at": "Γ", "distance_to_the_next_conduction_band_eV": 0.64, "hole_mass_mₑ": 2.5, "hole_masses_by_direction_mₑ": {"along b": 0.9, "at 2° from a": 14, "at 2° from the normal to the ab plane": "over 50"}, "hole_density_of_states_mass_mₑ": 4.9, "effective_density_of_valence_states_at_300_K_per_cm3": 2.7e+20, "valence_top_at": "Γ", "distance_to_the_next_valence_band_eV": 0.18}, "ground_state": {"method": "r²SCAN+rVV10", "program": "dft", "energy_above_hull_meV_per_atom": 60, "magnetic_order": "none"}, "notes_on_the_results": {"notes": ["Holes, whose edge lies at Γ: 0.90 mₑ along b, 14.4 at 2° from a and 84 at 2° from the normal to the ab plane, with a harmonic mean of 2.52. Their density-of-states mass, with all bands and valleys, is 4.86 mₑ. At the edge's own wavevector, the next band lies 0.26 eV lower. Among the states within 0.1 eV of the edge, that vertical distance falls to about 0.18 eV."]}, "run_times": {"this_property": ["r²SCAN+rVV10 single point with band energies, 5 runs (14 atoms, 24 k-points): from 13 s (bands at 48 k-points) to 25 s (bands at 320 k-points) on 16 vCPUs (Intel Xeon), summing to 98 s.", "BoltzTraP2, band interpolation and Boltzmann transport (14 atoms, 7 bands, 552 irreducible k-points): 5 s on 4 vCPUs (AMD EPYC).", "Together these used 26 vCPU-minutes."]}}